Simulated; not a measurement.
{"formula": "Y3Mg3Cu2Ga", "space_group": "P-62m", "property": "Bader charges", "method": {"name": "r²SCAN, with Bader's analysis of the density", "program": "our DFT code", "known_error": "In our tests on over 100 crystals, our DFT code's and VASP's mean charges of an element differed by 0.01 e in the median, and by about 0.3 e at most, in perchlorates, where our DFT code's match a calculation with all the electrons."}, "notes": ["A Bader charge is not an oxidation state: in a salt it's usually smaller, and in an alloy it also counts how the atoms share the space.", "Our own script averages the atoms' charges, and gives any maximum of the density on a bond between two like atoms of a non-metal or metalloid to those atoms.", "Electrons between the atoms, as in an electride, count as an atom's unless the density has a maximum there."], "structure": {"cell": {"a": 7.451, "c": 4.095}, "sites": [["Y", "3f", 0.4166, 0, 0], ["Mg", "3g", 0.7533, 0, 0.5], ["Cu", "2d", "1/3", "2/3", 0.5], ["Ga", "1a", 0, 0, 0]], "relaxed_in": "r²SCAN", "starting_structure": "a calculated one from the Open Quantum Materials Database"}, "values": {"mean_charges_e": {"Y": 1.5, "Mg": 1.27, "Cu": -2.59, "Ga": -3.13}, "mean_basin_volumes_Å3": {"Y": 18.5, "Mg": 8.8, "Cu": 36.1, "Ga": 42.8}}, "ground_state": {"method": "r²SCAN", "program": "our DFT code", "energy_above_hull_meV_per_atom": 61, "magnetic_order": "none"}, "run_times": {"this_property": ["Our DFT code, r²SCAN single point with Bader charges (9 atoms, 588 k-points): 32 s on 4 vCPUs (AMD EPYC)."]}}